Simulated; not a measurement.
{"series": "Cr in place of Ga at the dislocations of GaSb", "what_changes": "the dislocation", "about": "These values are gathered from the members' own records, and the series may have further members that aren't given here. A pair of members is compared in the methods that have both. The methods disagree on it if two put it in opposite orders, each by more than any stated margin, and it's otherwise too close to tell if one is within that margin. Signs are counted likewise. A percentage is null where the mean size is within the margin. Agreement between methods doesn't show that they're right.", "quantities": [{"quantity": "the binding energy at the best place found, with the Fermi level at mid-gap unless a note says otherwise, in eV (positive for attraction)", "methods_and_checks": ["Plane-wave PAW DFT, on periodic arrays of dislocations 1 to 4 nm apart. r²SCAN relaxed the structures, and the other methods are single points. This kind of calculation missed its small check against measurements. In Si, r²SCAN binds neutral O 44% and neutral B 90% more strongly than measured, and neutral Au 53% more weakly, though measurements average over sites. A weaker check of sites, mostly against images of nitride alloys, passed with 9 of 10: in eight cases in GaN, AlN and diamond (four from one experiment) r²SCAN puts the solute on the observed side of the core, as its size alone would, and in GaN it picks the dislocation that gathers more Al, but not the one that gathers more Mg. Binding energies in other hosts, and the charge levels, are unchecked."], "members": [{"member": "90° Shockley partial (Ga core; double period)", "note": "Its charge is −1 at the core and −1 in the perfect crystal. Its record lists doubts."}, {"member": "90° Shockley partial (Sb core; double period)", "note": "Its charge is −1 at the core and −1 in the perfect crystal. In r²SCAN the clean cell would itself take up charge at that Fermi level, so the neutral line isn't the true reference there. Its record lists other doubts.", "r²SCAN": 1.05, "HSE06": 1.12, "dielectric-dependent r²SCAN hybrid": 1.09}, {"member": "30° Shockley partial (Ga core)", "note": "Its charge is −1 at the core and −1 in the perfect crystal. Its record lists doubts.", "HSE06": 0.5, "dielectric-dependent r²SCAN hybrid": 0.48}, {"member": "30° Shockley partial (Sb core)", "note": "Its charge is −1 at the core and −1 in the perfect crystal. Its record lists doubts.", "r²SCAN": 0.92, "HSE06": 0.99, "dielectric-dependent r²SCAN hybrid": 0.96}]}]}